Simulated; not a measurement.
{"material": "amorphous Sr₀.₉Ga₀.₁O₁.₀₅ on GaN", "family": "amorphous insulators on GaN and silicon carbide", "design": {"channel": "GaN", "host": "Sr", "guest": "Ga", "share": 0.1, "nitrogen": 0}, "what": "one periodic stack of amorphous Sr₀.₉Ga₀.₁O₁.₀₅ and GaN(0001), with two interfaces", "formula": "Ga126Sr49H18N120O67", "method": "Quenched from the melt with the learned potential PET-MAD, and partly relaxed in r²SCAN with the channel's inner planes held. The barriers use this stack's line-up, HSE06 edges for the channel, and dielectric-dependent PBE0 edges for the vibrating glass. The channel is two mirrored halves, whose backs are capped with hydrogen and face each other across a gap.", "check_against_measurements": {"summary": "Barriers for holes were compared with 18 photoemission values from three groups, mostly of simple oxides on GaN. A change of insulator within one group's values was 0.63 eV off, against 1.03 eV for predicting no change, but among the metal oxides alone it was hardly better than predicting no change. Barriers for electrons failed the same check (1.6 eV off, no better than no change), and oxynitrides, the interface's own dipole and the other properties are unchecked.", "properties": {"barrier for holes": {"bar": "missed, with an error in a change of 0.63 eV, where 0.5 was allowed and predicting no change gives 1.03", "least_change_taken_as_resolved": "0.65 eV"}}, "failed": {"barrier for electrons": "an error in a change of 1.63 eV, against a bar of 0.50 and 1.60 for predicting no change"}}, "known_limit": "Against 12 measured cases on GaN and SiC, ten of this method's conduction edges were within about 0.8 eV, as often high as low. MgO's was about 3 eV too low, and that of an oxide of Al and Ti 1.5 eV too high. So a change in the barrier for electrons between insulators was no better than predicting none.", "caveats": ["By our own rule, a cell is partly crystallised if its cations' strongest Bragg peak is over half a perfect crystal's. Glassy ones have 0.15 to 0.4 of it, and some lie between.", "The hybrid's gaps of these glasses can miss those of real films by about 2 eV either way. Silica's is 9.9 eV against a measured 8.9 (Afanas'ev and Stesmans, 2000), and MgO's barriers on GaN are 2.3 eV for holes and 0.1 for electrons, against a measured 1.2 and 2.8 (Supardan and colleagues, 2019)."], "quench_ps": 13.8, "partly_crystallised": false, "strongest_bragg_peak_of_the_cations": 0.331, "barriers_ev": {"electrons": 0.742, "holes": 0.635}, "r2scan_gap_at_one_k_point_ev": 2.013, "largest_force_left_ev_angstrom": 0.113, "structure_from_learned_potential": {"lattice_angstrom": [[9.567, 5.524, 0.0], [-9.567, 5.524, 0.0], [0.0, 0.0, 53.059]], "sites_fractional": [["Ga", 0.0027, 0.5024, 0.5188], ["Ga", 0.1746, 0.8354, 0.5316], ["Ga", 0.9958, 0.9908, 0.5309], ["Ga", 0.1657, 0.3352, 0.531], ["Ga", 0.3402, 0.662, 0.5302], ["Ga", 0.3247, 0.1711, 0.5315], ["Ga", 0.5122, 0.5031, 0.5298], ["Ga", 0.6679, 0.8342, 0.5206], ["Ga", 0.5022, 0.0063, 0.5283], ["Ga", 0.6694, 0.3305, 0.5307], ["Ga", 0.8421, 0.6677, 0.5303], ["Ga", 0.8323, 0.1623, 0.5298], ["N", 0.1753, 0.6688, 0.5172], ["N", 0.3327, 0.0046, 0.5177], ["N", 0.1567, 0.1648, 0.5174], ["N", 0.3403, 0.4978, 0.5177], ["N", 0.4995, 0.8345, 0.5161], ["N", 0.5023, 0.3316, 0.5181], ["N", 0.676, 0.6701, 0.516], ["N", 0.8357, 0.0005, 0.5158], ["N", 0.6702, 0.168, 0.5166], ["N", 0.832, 0.4982, 0.5157], ["N", 0.008, 0.8308, 0.5174], ["N", 0.9984, 0.3316, 0.516], ["Ga", 0.171, 0.6711, 0.4793], ["Ga", 0.3325, 0.0015, 0.4808], ["Ga", 0.1655, 0.1663, 0.4808], ["Ga", 0.3341, 0.4989, 0.4807], ["Ga", 0.498, 0.8336, 0.479], ["Ga", 0.4995, 0.3319, 0.4809], ["Ga", 0.6675, 0.6646, 0.479], ["Ga", 0.8367, 0.0025, 0.4791], ["Ga", 0.6675, 0.1675, 0.4802], ["Ga", 0.8297, 0.4995, 0.4789], ["Ga", 0.0014, 0.8333, 0.4808], ["Ga", 0.0001, 0.3297, 0.4791], ["N", 0.0, 0.5, 0.4678], ["N", 0.1667, 0.8333, 0.4678], ["N", 0.0, 0.0, 0.4678], ["N", 0.1667, 0.3333, 0.4678], ["N", 0.3333, 0.6667, 0.4678], ["N", 0.3333, 0.1667, 0.4678], ["N", 0.5, 0.5, 0.4678], ["N", 0.6667, 0.8333, 0.4678], ["N", 0.5, 0.0, 0.4678], ["N", 0.6667, 0.3333, 0.4678], ["N", 0.8333, 0.6667, 0.4678], ["N", 0.8333, 0.1667, 0.4678], ["Ga", 0.0, 0.5, 0.4309], ["Ga", 0.1667, 0.8333, 0.4309], ["Ga", 0.0, 0.0, 0.4309], ["Ga", 0.1667, 0.3333, 0.4309], ["Ga", 0.3333, 0.6667, 0.4309], ["Ga", 0.3333, 0.1667, 0.4309], ["Ga", 0.5, 0.5, 0.4309], ["Ga", 0.6667, 0.8333, 0.4309], ["Ga", 0.5, 0.0, 0.4309], ["Ga", 0.6667, 0.3333, 0.4309], ["Ga", 0.8333, 0.6667, 0.4309], ["Ga", 0.8333, 0.1667, 0.4309], ["N", 0.1667, 0.6667, 0.4188], ["N", 0.3333, 1.0, 0.4188], ["N", 0.1667, 0.1667, 0.4188], ["N", 0.3333, 0.5, 0.4188], ["N", 0.5, 0.8333, 0.4188], ["N", 0.5, 0.3333, 0.4188], ["N", 0.6667, 0.6667, 0.4188], ["N", 0.8333, 1.0, 0.4188], ["N", 0.6667, 0.1667, 0.4188], ["N", 0.8333, 0.5, 0.4188], ["N", 0.0, 0.8333, 0.4188], ["N", 1.0, 0.3333, 0.4188], ["Ga", 0.1667, 0.6667, 0.382], ["Ga", 0.3333, 1.0, 0.382], ["Ga", 0.1667, 0.1667, 0.382], ["Ga", 0.3333, 0.5, 0.382], ["Ga", 0.5, 0.8333, 0.382], ["Ga", 0.5, 0.3333, 0.382], ["Ga", 0.6667, 0.6667, 0.382], ["Ga", 0.8333, 1.0, 0.382], ["Ga", 0.6667, 0.1667, 0.382], ["Ga", 0.8333, 0.5, 0.382], ["Ga", 0.0, 0.8333, 0.382], ["Ga", 1.0, 0.3333, 0.382], ["N", 0.0, 0.5, 0.3699], ["N", 0.1667, 0.8333, 0.3699], ["N", 0.0, 0.0, 0.3699], ["N", 0.1667, 0.3333, 0.3699], ["N", 0.3333, 0.6667, 0.3699], ["N", 0.3333, 0.1667, 0.3699], ["N", 0.5, 0.5, 0.3699], ["N", 0.6667, 0.8333, 0.3699], ["N", 0.5, 0.0, 0.3699], ["N", 0.6667, 0.3333, 0.3699], ["N", 0.8333, 0.6667, 0.3699], ["N", 0.8333, 0.1667, 0.3699], ["Ga", 0.0, 0.5, 0.333], ["Ga", 0.1667, 0.8333, 0.333], ["Ga", 0.0, 0.0, 0.333], ["Ga", 0.1667, 0.3333, 0.333], ["Ga", 0.3333, 0.6667, 0.333], ["Ga", 0.3333, 0.1667, 0.333], ["Ga", 0.5, 0.5, 0.333], ["Ga", 0.6667, 0.8333, 0.333], ["Ga", 0.5, 0.0, 0.333], ["Ga", 0.6667, 0.3333, 0.333], ["Ga", 0.8333, 0.6667, 0.333], ["Ga", 0.8333, 0.1667, 0.333], ["N", 0.1667, 0.6667, 0.3209], ["N", 0.3333, 1.0, 0.3209], ["N", 0.1667, 0.1667, 0.3209], ["N", 0.3333, 0.5, 0.3209], ["N", 0.5, 0.8333, 0.3209], ["N", 0.5, 0.3333, 0.3209], ["N", 0.6667, 0.6667, 0.3209], ["N", 0.8333, 1.0, 0.3209], ["N", 0.6667, 0.1667, 0.3209], ["N", 0.8333, 0.5, 0.3209], ["N", 0.0, 0.8333, 0.3209], ["N", 1.0, 0.3333, 0.3209], ["H", 0.3333, 1.0, 0.3017], ["H", 0.1667, 0.1667, 0.3017], ["H", 0.3333, 0.5, 0.3017], ["H", 0.5, 0.8333, 0.3017], ["H", 0.6667, 0.6667, 0.3017], ["H", 0.6667, 0.1667, 0.3017], ["H", 0.8333, 0.5, 0.3017], ["H", 0.0, 0.8333, 0.3017], ["H", 1.0, 0.3333, 0.3017], ["Ga", 0.9803, 0.4841, 0.0007], ["Ga", 0.1545, 0.8166, 0.9972], ["Ga", 0.0148, 0.0092, 0.9985], ["Ga", 0.1633, 0.3504, 0.9994], ["Ga", 0.3441, 0.676, 0.9976], ["Ga", 0.3329, 0.1653, 0.0079], ["Ga", 0.4963, 0.4943, 0.9998], ["Ga", 0.6636, 0.8383, 0.0063], ["Ga", 0.4976, 0.0145, 0.998], ["Ga", 0.6897, 0.3407, 0.0], ["Ga", 0.8267, 0.669, 0.9971], ["Ga", 0.8269, 0.1574, 0.9977], ["N", 0.1633, 0.6546, 0.0105], ["N", 0.3205, 0.99, 0.0121], ["N", 0.1723, 0.1822, 0.0126], ["N", 0.3375, 0.5064, 0.0118], ["N", 0.5011, 0.8483, 0.0128], ["N", 0.5089, 0.3314, 0.0118], ["N", 0.6608, 0.6667, 0.0114], ["N", 0.8407, 0.9982, 0.012], ["N", 0.6679, 0.1671, 0.0122], ["N", 0.8331, 0.515, 0.0139], ["N", 0.9965, 0.8325, 0.0103], ["N", 0.9881, 0.3233, 0.0129], ["Ga", 0.1664, 0.6647, 0.0478], ["Ga", 0.3317, 0.9955, 0.0493], ["Ga", 0.165, 0.1689, 0.0496], ["Ga", 0.3335, 0.5011, 0.0485], ["Ga", 0.4979, 0.8347, 0.0495], ["Ga", 0.5038, 0.3352, 0.0494], ["Ga", 0.667, 0.6653, 0.049], ["Ga", 0.8362, 0.0023, 0.0491], ["Ga", 0.6672, 0.1663, 0.0486], ["Ga", 0.8337, 0.5023, 0.0497], ["Ga", 0.9995, 0.8325, 0.0477], ["Ga", 0.9981, 0.3318, 0.049], ["N", 0.0, 0.5, 0.061], ["N", 0.1667, 0.8333, 0.061], ["N", 0.0, 0.0, 0.061], ["N", 0.1667, 0.3333, 0.061], ["N", 0.3333, 0.6667, 0.061], ["N", 0.3333, 0.1667, 0.061], ["N", 0.5, 0.5, 0.061], ["N", 0.6667, 0.8333, 0.061], ["N", 0.5, 0.0, 0.061], ["N", 0.6667, 0.3333, 0.061], ["N", 0.8333, 0.6667, 0.061], ["N", 0.8333, 0.1667, 0.061], ["Ga", 0.0, 0.5, 0.0979], ["Ga", 0.1667, 0.8333, 0.0979], ["Ga", 0.0, 0.0, 0.0979], ["Ga", 0.1667, 0.3333, 0.0979], ["Ga", 0.3333, 0.6667, 0.0979], ["Ga", 0.3333, 0.1667, 0.0979], ["Ga", 0.5, 0.5, 0.0979], ["Ga", 0.6667, 0.8333, 0.0979], ["Ga", 0.5, 0.0, 0.0979], ["Ga", 0.6667, 0.3333, 0.0979], ["Ga", 0.8333, 0.6667, 0.0979], ["Ga", 0.8333, 0.1667, 0.0979], ["N", 0.1667, 0.6667, 0.11], ["N", 0.3333, 1.0, 0.11], ["N", 0.1667, 0.1667, 0.11], ["N", 0.3333, 0.5, 0.11], ["N", 0.5, 0.8333, 0.11], ["N", 0.5, 0.3333, 0.11], ["N", 0.6667, 0.6667, 0.11], ["N", 0.8333, 1.0, 0.11], ["N", 0.6667, 0.1667, 0.11], ["N", 0.8333, 0.5, 0.11], ["N", 0.0, 0.8333, 0.11], ["N", 1.0, 0.3333, 0.11], ["Ga", 0.1667, 0.6667, 0.1468], ["Ga", 0.3333, 1.0, 0.1468], ["Ga", 0.1667, 0.1667, 0.1468], ["Ga", 0.3333, 0.5, 0.1468], ["Ga", 0.5, 0.8333, 0.1468], ["Ga", 0.5, 0.3333, 0.1468], ["Ga", 0.6667, 0.6667, 0.1468], ["Ga", 0.8333, 1.0, 0.1468], ["Ga", 0.6667, 0.1667, 0.1468], ["Ga", 0.8333, 0.5, 0.1468], ["Ga", 0.0, 0.8333, 0.1468], ["Ga", 1.0, 0.3333, 0.1468], ["N", 0.0, 0.5, 0.1589], ["N", 0.1667, 0.8333, 0.1589], ["N", 0.0, 0.0, 0.1589], ["N", 0.1667, 0.3333, 0.1589], ["N", 0.3333, 0.6667, 0.1589], ["N", 0.3333, 0.1667, 0.1589], ["N", 0.5, 0.5, 0.1589], ["N", 0.6667, 0.8333, 0.1589], ["N", 0.5, 0.0, 0.1589], ["N", 0.6667, 0.3333, 0.1589], ["N", 0.8333, 0.6667, 0.1589], ["N", 0.8333, 0.1667, 0.1589], ["Ga", 0.0, 0.5, 0.1958], ["Ga", 0.1667, 0.8333, 0.1958], ["Ga", 0.0, 0.0, 0.1958], ["Ga", 0.1667, 0.3333, 0.1958], ["Ga", 0.3333, 0.6667, 0.1958], ["Ga", 0.3333, 0.1667, 0.1958], ["Ga", 0.5, 0.5, 0.1958], ["Ga", 0.6667, 0.8333, 0.1958], ["Ga", 0.5, 0.0, 0.1958], ["Ga", 0.6667, 0.3333, 0.1958], ["Ga", 0.8333, 0.6667, 0.1958], ["Ga", 0.8333, 0.1667, 0.1958], ["N", 0.1667, 0.6667, 0.2079], ["N", 0.3333, 1.0, 0.2079], ["N", 0.1667, 0.1667, 0.2079], ["N", 0.3333, 0.5, 0.2079], ["N", 0.5, 0.8333, 0.2079], ["N", 0.5, 0.3333, 0.2079], ["N", 0.6667, 0.6667, 0.2079], ["N", 0.8333, 1.0, 0.2079], ["N", 0.6667, 0.1667, 0.2079], ["N", 0.8333, 0.5, 0.2079], ["N", 0.0, 0.8333, 0.2079], ["N", 1.0, 0.3333, 0.2079], ["H", 0.3333, 1.0, 0.2271], ["H", 0.1667, 0.1667, 0.2271], ["H", 0.3333, 0.5, 0.2271], ["H", 0.5, 0.8333, 0.2271], ["H", 0.6667, 0.6667, 0.2271], ["H", 0.6667, 0.1667, 0.2271], ["H", 0.8333, 0.5, 0.2271], ["H", 0.0, 0.8333, 0.2271], ["H", 1.0, 0.3333, 0.2271], ["Sr", 0.4624, 0.7768, 0.6449], ["O", 0.1192, 0.2877, 0.6844], ["O", 0.5741, 0.9688, 0.9123], ["Sr", 0.7803, 0.7365, 0.7121], ["Sr", 0.1321, 0.7295, 0.6726], ["O", 0.0515, 0.5037, 0.7795], ["O", 0.4437, 0.8908, 0.6081], ["Sr", 0.3474, 0.8616, 0.9392], ["O", 0.5812, 0.6241, 0.9201], ["Sr", 0.9308, 0.0307, 0.8291], ["Sr", 0.3069, 0.0247, 0.8257], ["Ga", 0.3709, 0.8338, 0.5771], ["O", 0.0714, 0.2549, 0.7995], ["O", 0.9068, 0.9811, 0.9154], ["Sr", 0.6817, 0.0973, 0.597], ["O", 0.702, 0.8976, 0.8536], ["Ga", 0.8299, 0.4772, 0.6886], ["O", 0.0478, 0.201, 0.8608], ["Sr", 0.7421, 0.384, 0.6332], ["O", 0.8362, 0.3878, 0.9737], ["O", 0.8504, 0.6353, 0.5635], ["O", 0.3709, 0.1571, 0.7376], ["Sr", 0.4656, 0.4094, 0.8901], ["Ga", 0.3578, 0.037, 0.6546], ["O", 0.7983, 0.5999, 0.6107], ["Sr", 0.0117, 0.8584, 0.9383], ["O", 0.2073, 0.281, 0.6233], ["Sr", 0.5204, 0.7833, 0.7705], ["O", 0.3218, 0.1635, 0.6735], ["O", 0.793, 0.6611, 0.9616], ["Sr", 0.8999, 0.5134, 0.7448], ["O", 0.6605, 0.1811, 0.8595], ["Sr", 0.4463, 0.0618, 0.8833], ["O", 0.9393, 0.6449, 0.706], ["Sr", 0.171, 0.125, 0.7097], ["Sr", 0.4368, 0.363, 0.6433], ["O", 0.1394, 0.4052, 0.9677], ["O", 0.5861, 0.7261, 0.6837], ["O", 0.5137, 0.1624, 0.6369], ["Sr", 0.4532, 0.7541, 0.8836], ["O", 0.2017, 0.8232, 0.5664], ["O", 0.5684, 0.5442, 0.5628], ["O", 0.5371, 0.64, 0.6218], ["Sr", 0.0338, 0.5233, 0.9415], ["O", 0.7878, 0.3308, 0.7115], ["O", 0.7066, 0.5558, 0.818], ["Sr", 0.3511, 0.1924, 0.9465], ["O", 0.9397, 0.4938, 0.6616], ["O", 0.3865, 0.5345, 0.8601], ["O", 0.3779, 0.6834, 0.5642], ["Sr", 0.9516, 0.4099, 0.5756], ["O", 0.2413, 0.6301, 0.9123], ["Ga", 0.9879, 0.3664, 0.805], ["O", 0.0869, 0.0473, 0.9666], ["O", 0.8437, 0.1596, 0.5636], ["Sr", 0.591, 0.6765, 0.8325], ["O", 0.4824, 0.4503, 0.9663], ["Sr", 0.2123, 0.4455, 0.7626], ["Sr", 0.0151, 0.8069, 0.5959], ["Sr", 0.1912, 0.1255, 0.7736], ["O", 0.6612, 0.4554, 0.6755], ["O", 0.0815, 0.9569, 0.8073], ["Sr", 0.3409, 0.5119, 0.6951], ["O", 0.4019, 0.5627, 0.797], ["Sr", 0.3431, 0.5245, 0.9402], ["Sr", 0.7704, 0.3864, 0.8361], ["Sr", 0.072, 0.0656, 0.6511], ["O", 0.3736, 0.8651, 0.8511], ["O", 0.341, 0.1887, 0.8607], ["O", 0.6971, 0.338, 0.5654], ["O", 0.9469, 0.9375, 0.5634], ["Sr", 0.8466, 0.0996, 0.7703], ["O", 0.8887, 0.301, 0.6137], ["Sr", 0.2669, 0.3271, 0.8332], ["Sr", 0.6845, 0.8675, 0.9392], ["Sr", 0.5513, 0.4589, 0.7826], ["O", 0.5373, 0.3678, 0.6035], ["O", 0.9385, 0.962, 0.6938], ["O", 0.1282, 0.7628, 0.964], ["Sr", 0.5092, 0.1065, 0.7673], ["Sr", 0.5259, 0.2108, 0.7], ["Sr", 0.1376, 0.0944, 0.8896], ["O", 0.7582, 0.6104, 0.7556], ["Ga", 0.6835, 0.4872, 0.582], ["O", 0.1465, 0.3736, 0.5636], ["Ga", 0.6327, 0.5283, 0.9431], ["O", 0.4814, 0.0763, 0.9666], ["O", 0.3716, 0.6317, 0.7345], ["O", 0.1857, 0.9215, 0.6389], ["Sr", 0.1139, 0.4274, 0.881], ["O", 0.0311, 0.4691, 0.8347], ["Sr", 0.4047, 0.1263, 0.5933], ["O", 0.2614, 0.6138, 0.666], ["O", 0.5947, 0.3642, 0.9267], ["Sr", 0.0837, 0.3947, 0.6469], ["Sr", 0.4948, 0.8456, 0.7087], ["O", 0.7464, 0.8822, 0.7951], ["O", 0.5034, 0.007, 0.5626], ["Sr", 0.0155, 0.1922, 0.9413], ["Sr", 0.7358, 0.7092, 0.6477], ["O", 0.6422, 0.0031, 0.7421], ["Sr", 0.6065, 0.007, 0.8282], ["O", 0.2571, 0.3017, 0.9156], ["O", 0.8847, 0.9208, 0.6193], ["O", 0.4264, 0.7296, 0.9664], ["Sr", 0.8015, 0.0942, 0.8852], ["O", 0.7927, 0.2411, 0.8008], ["O", 0.4191, 0.9037, 0.794], ["O", 0.2885, 0.19, 0.5642], ["O", 0.9276, 0.3179, 0.9137], ["O", 0.4039, 0.9466, 0.6795], ["Sr", 0.3642, 0.4583, 0.589], ["Sr", 0.9044, 0.1691, 0.7067], ["Sr", 0.7089, 0.7711, 0.587], ["Sr", 0.6969, 0.213, 0.9393], ["O", 0.2546, 0.9985, 0.9167], ["O", 0.7918, 0.0895, 0.9654], ["Sr", 0.0412, 0.1505, 0.5875], ["Sr", 0.8706, 0.7491, 0.7924], ["O", 0.0577, 0.1981, 0.7433], ["Sr", 0.2574, 0.6758, 0.819], ["O", 0.4052, 0.2221, 0.7962]]}, "structure_after_r2scan": {"lattice_angstrom": [[9.567, 5.524, 0.0], [-9.567, 5.524, 0.0], [0.0, 0.0, 53.059]], "sites_fractional": [["Ga", 0.0019, 0.5016, 0.5191], ["Ga", 0.1722, 0.8338, 0.5322], ["Ga", 0.9985, 0.9929, 0.5311], ["Ga", 0.1621, 0.3308, 0.5314], ["Ga", 0.3393, 0.6607, 0.5296], ["Ga", 0.3278, 0.1731, 0.5305], ["Ga", 0.5108, 0.502, 0.5304], ["Ga", 0.6688, 0.8345, 0.5214], ["Ga", 0.498, 0.0061, 0.5282], ["Ga", 0.6687, 0.3304, 0.5304], ["Ga", 0.8399, 0.665, 0.5305], ["Ga", 0.8288, 0.1609, 0.5295], ["N", 0.1744, 0.6686, 0.5173], ["N", 0.3287, 0.0029, 0.5173], ["N", 0.1574, 0.1646, 0.517], ["N", 0.3378, 0.495, 0.5179], ["N", 0.4998, 0.8351, 0.5164], ["N", 0.5044, 0.3341, 0.5175], ["N", 0.6741, 0.6689, 0.5164], ["N", 0.8363, 0.0003, 0.516], ["N", 0.6665, 0.1662, 0.5164], ["N", 0.8316, 0.4971, 0.5154], ["N", 0.0059, 0.8293, 0.5177], ["N", 0.9966, 0.3302, 0.5161], ["Ga", 0.1709, 0.6712, 0.4795], ["Ga", 0.3316, 0.0011, 0.4807], ["Ga", 0.1653, 0.1662, 0.4808], ["Ga", 0.3337, 0.498, 0.4809], ["Ga", 0.4985, 0.8342, 0.4793], ["Ga", 0.5001, 0.3326, 0.4808], ["Ga", 0.6675, 0.6646, 0.4794], ["Ga", 0.8366, 0.0023, 0.4794], ["Ga", 0.6668, 0.1673, 0.4801], ["Ga", 0.8296, 0.4992, 0.479], ["Ga", 0.0014, 0.8333, 0.4811], ["Ga", 0.0, 0.3297, 0.4793], ["N", 0.0, 0.5, 0.4678], ["N", 0.1667, 0.8333, 0.4678], ["N", 0.0, 0.0, 0.4678], ["N", 0.1667, 0.3333, 0.4678], ["N", 0.3333, 0.6667, 0.4678], ["N", 0.3333, 0.1667, 0.4678], ["N", 0.5, 0.5, 0.4678], ["N", 0.6667, 0.8333, 0.4678], ["N", 0.5, 0.0, 0.4678], ["N", 0.6667, 0.3333, 0.4678], ["N", 0.8333, 0.6667, 0.4678], ["N", 0.8333, 0.1667, 0.4678], ["Ga", 0.0, 0.5, 0.4309], ["Ga", 0.1667, 0.8333, 0.4309], ["Ga", 0.0, 0.0, 0.4309], ["Ga", 0.1667, 0.3333, 0.4309], ["Ga", 0.3333, 0.6667, 0.4309], ["Ga", 0.3333, 0.1667, 0.4309], ["Ga", 0.5, 0.5, 0.4309], ["Ga", 0.6667, 0.8333, 0.4309], ["Ga", 0.5, 0.0, 0.4309], ["Ga", 0.6667, 0.3333, 0.4309], ["Ga", 0.8333, 0.6667, 0.4309], ["Ga", 0.8333, 0.1667, 0.4309], ["N", 0.1667, 0.6667, 0.4188], ["N", 0.3333, 1.0, 0.4188], ["N", 0.1667, 0.1667, 0.4188], ["N", 0.3333, 0.5, 0.4188], ["N", 0.5, 0.8333, 0.4188], ["N", 0.5, 0.3333, 0.4188], ["N", 0.6667, 0.6667, 0.4188], ["N", 0.8333, 1.0, 0.4188], ["N", 0.6667, 0.1667, 0.4188], ["N", 0.8333, 0.5, 0.4188], ["N", 0.0, 0.8333, 0.4188], ["N", 1.0, 0.3333, 0.4188], ["Ga", 0.1667, 0.6667, 0.382], ["Ga", 0.3333, 1.0, 0.382], ["Ga", 0.1667, 0.1667, 0.382], ["Ga", 0.3333, 0.5, 0.382], ["Ga", 0.5, 0.8333, 0.382], ["Ga", 0.5, 0.3333, 0.382], ["Ga", 0.6667, 0.6667, 0.382], ["Ga", 0.8333, 1.0, 0.382], ["Ga", 0.6667, 0.1667, 0.382], ["Ga", 0.8333, 0.5, 0.382], ["Ga", 0.0, 0.8333, 0.382], ["Ga", 1.0, 0.3333, 0.382], ["N", 0.0, 0.5, 0.3699], ["N", 0.1667, 0.8333, 0.3699], ["N", 0.0, 0.0, 0.3699], ["N", 0.1667, 0.3333, 0.3699], ["N", 0.3333, 0.6667, 0.3699], ["N", 0.3333, 0.1667, 0.3699], ["N", 0.5, 0.5, 0.3699], ["N", 0.6667, 0.8333, 0.3699], ["N", 0.5, 0.0, 0.3699], ["N", 0.6667, 0.3333, 0.3699], ["N", 0.8333, 0.6667, 0.3699], ["N", 0.8333, 0.1667, 0.3699], ["Ga", 0.0, 0.5, 0.333], ["Ga", 0.1667, 0.8333, 0.333], ["Ga", 0.0, 0.0, 0.333], ["Ga", 0.1667, 0.3333, 0.333], ["Ga", 0.3333, 0.6667, 0.333], ["Ga", 0.3333, 0.1667, 0.333], ["Ga", 0.5, 0.5, 0.333], ["Ga", 0.6667, 0.8333, 0.333], ["Ga", 0.5, 0.0, 0.333], ["Ga", 0.6667, 0.3333, 0.333], ["Ga", 0.8333, 0.6667, 0.333], ["Ga", 0.8333, 0.1667, 0.333], ["N", 0.1667, 0.6667, 0.3209], ["N", 0.3333, 1.0, 0.3209], ["N", 0.1667, 0.1667, 0.3209], ["N", 0.3333, 0.5, 0.3209], ["N", 0.5, 0.8333, 0.3209], ["N", 0.5, 0.3333, 0.3209], ["N", 0.6667, 0.6667, 0.3209], ["N", 0.8333, 1.0, 0.3209], ["N", 0.6667, 0.1667, 0.3209], ["N", 0.8333, 0.5, 0.3209], ["N", 0.0, 0.8333, 0.3209], ["N", 1.0, 0.3333, 0.3209], ["H", 0.3333, 1.0, 0.3017], ["H", 0.1667, 0.1667, 0.3017], ["H", 0.3333, 0.5, 0.3017], ["H", 0.5, 0.8333, 0.3017], ["H", 0.6667, 0.6667, 0.3017], ["H", 0.6667, 0.1667, 0.3017], ["H", 0.8333, 0.5, 0.3017], ["H", 0.0, 0.8333, 0.3017], ["H", 1.0, 0.3333, 0.3017], ["Ga", 0.9803, 0.4837, 0.0008], ["Ga", 0.1544, 0.8163, 0.9972], ["Ga", 0.0141, 0.0082, 0.9985], ["Ga", 0.1636, 0.3494, 0.9993], ["Ga", 0.3435, 0.6751, 0.9976], ["Ga", 0.3333, 0.1645, 0.0071], ["Ga", 0.4963, 0.4941, 0.9996], ["Ga", 0.6636, 0.838, 0.0058], ["Ga", 0.4975, 0.0137, 0.9979], ["Ga", 0.6893, 0.3401, 0.9999], ["Ga", 0.8265, 0.6679, 0.9971], ["Ga", 0.8267, 0.1569, 0.9976], ["N", 0.1629, 0.6544, 0.0105], ["N", 0.3207, 0.9895, 0.0121], ["N", 0.1725, 0.1811, 0.0124], ["N", 0.3374, 0.5058, 0.0118], ["N", 0.5011, 0.8474, 0.0127], ["N", 0.509, 0.3311, 0.0116], ["N", 0.6609, 0.6664, 0.0113], ["N", 0.8404, 0.998, 0.012], ["N", 0.668, 0.1667, 0.0122], ["N", 0.8328, 0.5138, 0.014], ["N", 0.9963, 0.8318, 0.0103], ["N", 0.9888, 0.3233, 0.0128], ["Ga", 0.1662, 0.6646, 0.0477], ["Ga", 0.3315, 0.9956, 0.0491], ["Ga", 0.1652, 0.1689, 0.0493], ["Ga", 0.3334, 0.501, 0.0483], ["Ga", 0.4982, 0.835, 0.0492], ["Ga", 0.5037, 0.335, 0.0491], ["Ga", 0.667, 0.6655, 0.0488], ["Ga", 0.8362, 0.002, 0.0489], ["Ga", 0.6671, 0.1662, 0.0485], ["Ga", 0.8337, 0.5024, 0.0496], ["Ga", 0.9993, 0.8323, 0.0476], ["Ga", 0.9981, 0.3317, 0.0489], ["N", 0.0, 0.5, 0.061], ["N", 0.1667, 0.8333, 0.061], ["N", 0.0, 0.0, 0.061], ["N", 0.1667, 0.3333, 0.061], ["N", 0.3333, 0.6667, 0.061], ["N", 0.3333, 0.1667, 0.061], ["N", 0.5, 0.5, 0.061], ["N", 0.6667, 0.8333, 0.061], ["N", 0.5, 0.0, 0.061], ["N", 0.6667, 0.3333, 0.061], ["N", 0.8333, 0.6667, 0.061], ["N", 0.8333, 0.1667, 0.061], ["Ga", 0.0, 0.5, 0.0979], ["Ga", 0.1667, 0.8333, 0.0979], ["Ga", 0.0, 0.0, 0.0979], ["Ga", 0.1667, 0.3333, 0.0979], ["Ga", 0.3333, 0.6667, 0.0979], ["Ga", 0.3333, 0.1667, 0.0979], ["Ga", 0.5, 0.5, 0.0979], ["Ga", 0.6667, 0.8333, 0.0979], ["Ga", 0.5, 0.0, 0.0979], ["Ga", 0.6667, 0.3333, 0.0979], ["Ga", 0.8333, 0.6667, 0.0979], ["Ga", 0.8333, 0.1667, 0.0979], ["N", 0.1667, 0.6667, 0.11], ["N", 0.3333, 1.0, 0.11], ["N", 0.1667, 0.1667, 0.11], ["N", 0.3333, 0.5, 0.11], ["N", 0.5, 0.8333, 0.11], ["N", 0.5, 0.3333, 0.11], ["N", 0.6667, 0.6667, 0.11], ["N", 0.8333, 1.0, 0.11], ["N", 0.6667, 0.1667, 0.11], ["N", 0.8333, 0.5, 0.11], ["N", 0.0, 0.8333, 0.11], ["N", 1.0, 0.3333, 0.11], ["Ga", 0.1667, 0.6667, 0.1468], ["Ga", 0.3333, 1.0, 0.1468], ["Ga", 0.1667, 0.1667, 0.1468], ["Ga", 0.3333, 0.5, 0.1468], ["Ga", 0.5, 0.8333, 0.1468], ["Ga", 0.5, 0.3333, 0.1468], ["Ga", 0.6667, 0.6667, 0.1468], ["Ga", 0.8333, 1.0, 0.1468], ["Ga", 0.6667, 0.1667, 0.1468], ["Ga", 0.8333, 0.5, 0.1468], ["Ga", 0.0, 0.8333, 0.1468], ["Ga", 1.0, 0.3333, 0.1468], ["N", 0.0, 0.5, 0.1589], ["N", 0.1667, 0.8333, 0.1589], ["N", 0.0, 0.0, 0.1589], ["N", 0.1667, 0.3333, 0.1589], ["N", 0.3333, 0.6667, 0.1589], ["N", 0.3333, 0.1667, 0.1589], ["N", 0.5, 0.5, 0.1589], ["N", 0.6667, 0.8333, 0.1589], ["N", 0.5, 0.0, 0.1589], ["N", 0.6667, 0.3333, 0.1589], ["N", 0.8333, 0.6667, 0.1589], ["N", 0.8333, 0.1667, 0.1589], ["Ga", 0.0, 0.5, 0.1958], ["Ga", 0.1667, 0.8333, 0.1958], ["Ga", 0.0, 0.0, 0.1958], ["Ga", 0.1667, 0.3333, 0.1958], ["Ga", 0.3333, 0.6667, 0.1958], ["Ga", 0.3333, 0.1667, 0.1958], ["Ga", 0.5, 0.5, 0.1958], ["Ga", 0.6667, 0.8333, 0.1958], ["Ga", 0.5, 0.0, 0.1958], ["Ga", 0.6667, 0.3333, 0.1958], ["Ga", 0.8333, 0.6667, 0.1958], ["Ga", 0.8333, 0.1667, 0.1958], ["N", 0.1667, 0.6667, 0.2079], ["N", 0.3333, 1.0, 0.2079], ["N", 0.1667, 0.1667, 0.2079], ["N", 0.3333, 0.5, 0.2079], ["N", 0.5, 0.8333, 0.2079], ["N", 0.5, 0.3333, 0.2079], ["N", 0.6667, 0.6667, 0.2079], ["N", 0.8333, 1.0, 0.2079], ["N", 0.6667, 0.1667, 0.2079], ["N", 0.8333, 0.5, 0.2079], ["N", 0.0, 0.8333, 0.2079], ["N", 1.0, 0.3333, 0.2079], ["H", 0.3333, 1.0, 0.2271], ["H", 0.1667, 0.1667, 0.2271], ["H", 0.3333, 0.5, 0.2271], ["H", 0.5, 0.8333, 0.2271], ["H", 0.6667, 0.6667, 0.2271], ["H", 0.6667, 0.1667, 0.2271], ["H", 0.8333, 0.5, 0.2271], ["H", 0.0, 0.8333, 0.2271], ["H", 1.0, 0.3333, 0.2271], ["Sr", 0.463, 0.7778, 0.6462], ["O", 0.1264, 0.2876, 0.6817], ["O", 0.5721, 0.9708, 0.9119], ["Sr", 0.7771, 0.7434, 0.7121], ["Sr", 0.1226, 0.7178, 0.672], ["O", 0.0426, 0.5069, 0.7792], ["O", 0.4788, 0.8674, 0.6043], ["Sr", 0.3454, 0.8623, 0.9389], ["O", 0.5809, 0.6242, 0.9203], ["Sr", 0.9224, 0.0416, 0.8274], ["Sr", 0.2976, 0.0269, 0.8252], ["Ga", 0.3679, 0.8293, 0.5765], ["O", 0.0672, 0.261, 0.7987], ["O", 0.9057, 0.9817, 0.9148], ["Sr", 0.6511, 0.12, 0.5942], ["O", 0.6944, 0.9015, 0.8527], ["Ga", 0.8203, 0.4679, 0.6887], ["O", 0.0439, 0.2028, 0.8604], ["Sr", 0.7348, 0.3659, 0.634], ["O", 0.8361, 0.3864, 0.9736], ["O", 0.8471, 0.6233, 0.5631], ["O", 0.3624, 0.1617, 0.7372], ["Sr", 0.4634, 0.4131, 0.8895], ["Ga", 0.3511, 0.0264, 0.6546], ["O", 0.7882, 0.5772, 0.6116], ["Sr", 0.0108, 0.8584, 0.9378], ["O", 0.197, 0.2471, 0.6212], ["Sr", 0.511, 0.7868, 0.7707], ["O", 0.3182, 0.1534, 0.6731], ["O", 0.7919, 0.6596, 0.9617], ["Sr", 0.8936, 0.5186, 0.7448], ["O", 0.6598, 0.1847, 0.8592], ["Sr", 0.4458, 0.0688, 0.8829], ["O", 0.9269, 0.6415, 0.7042], ["Sr", 0.1687, 0.1287, 0.7089], ["Sr", 0.4282, 0.3545, 0.6428], ["O", 0.1408, 0.4023, 0.9674], ["O", 0.5822, 0.7222, 0.6842], ["O", 0.5029, 0.1334, 0.6345], ["Sr", 0.4453, 0.7584, 0.8828], ["O", 0.194, 0.8164, 0.5675], ["O", 0.5632, 0.5433, 0.564], ["O", 0.5104, 0.6078, 0.6251], ["Sr", 0.0325, 0.5214, 0.9414], ["O", 0.7792, 0.329, 0.7131], ["O", 0.701, 0.5608, 0.817], ["Sr", 0.3494, 0.1935, 0.9457], ["O", 0.9329, 0.4682, 0.6634], ["O", 0.38, 0.5374, 0.86], ["O", 0.3766, 0.6796, 0.5635], ["Sr", 0.9457, 0.4145, 0.5753], ["O", 0.2384, 0.6301, 0.9122], ["Ga", 0.9822, 0.3704, 0.8047], ["O", 0.0834, 0.0454, 0.9663], ["O", 0.8218, 0.1533, 0.5633], ["Sr", 0.5841, 0.679, 0.8322], ["O", 0.4816, 0.4503, 0.9661], ["Sr", 0.2053, 0.4504, 0.7622], ["Sr", 0.9838, 0.7963, 0.5945], ["Sr", 0.1803, 0.1333, 0.7733], ["O", 0.6518, 0.4381, 0.6741], ["O", 0.0732, 0.9652, 0.8067], ["Sr", 0.3441, 0.5134, 0.6945], ["O", 0.3964, 0.5671, 0.7971], ["Sr", 0.3421, 0.5249, 0.9396], ["Sr", 0.764, 0.3906, 0.8356], ["Sr", 0.0596, 0.0486, 0.6509], ["O", 0.3687, 0.8712, 0.8512], ["O", 0.3406, 0.1948, 0.8605], ["O", 0.6952, 0.3371, 0.5648], ["O", 0.9601, 0.9501, 0.5639], ["Sr", 0.8349, 0.1091, 0.768], ["O", 0.8902, 0.2949, 0.613], ["Sr", 0.2644, 0.3306, 0.8324], ["Sr", 0.6832, 0.8671, 0.9381], ["Sr", 0.5442, 0.4632, 0.7817], ["O", 0.5275, 0.3468, 0.6033], ["O", 0.935, 0.9693, 0.6943], ["O", 0.1281, 0.7643, 0.9639], ["Sr", 0.492, 0.1044, 0.767], ["Sr", 0.5181, 0.2018, 0.7008], ["Sr", 0.1345, 0.0964, 0.8888], ["O", 0.7536, 0.6188, 0.7549], ["Ga", 0.6746, 0.4796, 0.5825], ["O", 0.1302, 0.36, 0.564], ["Ga", 0.6318, 0.5276, 0.9429], ["O", 0.4804, 0.0762, 0.9666], ["O", 0.3687, 0.6314, 0.7342], ["O", 0.1805, 0.9123, 0.6379], ["Sr", 0.1085, 0.4288, 0.8801], ["O", 0.0252, 0.4717, 0.8346], ["Sr", 0.3458, 0.1052, 0.5958], ["O", 0.2576, 0.6108, 0.6655], ["O", 0.5936, 0.3645, 0.9261], ["Sr", 0.0891, 0.3943, 0.645], ["Sr", 0.4902, 0.8447, 0.7091], ["O", 0.7403, 0.8918, 0.7935], ["O", 0.4772, 0.0075, 0.5623], ["Sr", 0.0141, 0.1915, 0.9408], ["Sr", 0.7243, 0.6882, 0.6473], ["O", 0.6197, 0.0039, 0.7431], ["Sr", 0.5994, 0.0115, 0.8275], ["O", 0.2556, 0.3013, 0.9153], ["O", 0.8576, 0.899, 0.6202], ["O", 0.4216, 0.7279, 0.9662], ["Sr", 0.7983, 0.0952, 0.8845], ["O", 0.7877, 0.2427, 0.8011], ["O", 0.4055, 0.904, 0.7945], ["O", 0.3051, 0.2114, 0.5624], ["O", 0.9264, 0.3169, 0.9139], ["O", 0.3931, 0.9345, 0.6795], ["Sr", 0.3442, 0.4218, 0.587], ["Sr", 0.913, 0.1864, 0.704], ["Sr", 0.6344, 0.7611, 0.5903], ["Sr", 0.6954, 0.2125, 0.9391], ["O", 0.2519, 0.9998, 0.9165], ["O", 0.7905, 0.0877, 0.9653], ["Sr", 0.9915, 0.1369, 0.5906], ["Sr", 0.8632, 0.7572, 0.7917], ["O", 0.0534, 0.2098, 0.7417], ["Sr", 0.2505, 0.6789, 0.8191], ["O", 0.3938, 0.2261, 0.796]]}, "definitions": "The barrier for holes is the channel's valence edge less the insulator's, and that for electrons is the insulator's conduction edge less the channel's. By our own rule, the glass's valence edge passes over one filled level for every 20 anions, which in oxides usually puts it 0.2 to 0.7 eV under the highest, and with nitrogen can put it further. Its conduction edge passes over up to as many empty levels that are spread over fewer than ten atoms.", "run_times": ["r²SCAN and HSE06 on the channel's crystal (4 atoms): 11 s on 16 vCPUs (Intel Xeon).", "melt, quench and vibrations of the glass with PET-MAD, 6 runs (113 atoms): 2,013 to 2,637 s each on 4 vCPUs (AMD EPYC).", "r²SCAN relaxation of the glass in the DFT code, 6 runs (113 atoms): 392 to 1,132 s each on 16 vCPUs (Intel Xeon).", "levels of the glass in the DFT code, once with HSE06 and twice with dielectric-dependent PBE0, 6 runs (113 atoms): 566 to 2,384 s each on 16 vCPUs (Intel Xeon).", "melt and quench of the insulator on the channel with PET-MAD, 10 runs (290 atoms): 1,496 to 3,274 s each on 16 vCPUs (AMD EPYC).", "r²SCAN relaxation of the stack in the DFT code, 10 runs (380 atoms): 614 to 1,552 s each on 16 vCPUs (Intel Xeon)."]}